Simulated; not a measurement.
{"subject": "A step of wet etching: the Ga–As bond of Ga(OH)₂(H₂O)–AsH₂, attacked in water by water, with 1 further water molecule", "context": "The cluster is a free molecule that stands for one site of GaAs, with no lattice to hold it. A metal starts with at most four neighbours here, fewer than it has in many solids, and so may react far more easily than its film. Its levels include its uptake of water, which is taken to be fast, so they aren't like for like with a nonmetal's. It can take up only the case's own few waters, which it shares with any second metal, so it may still have too few. The etchant is met in rinses and every aqueous bath. Clusters and etchants are crossed systematically, so this needn't be a workable etch, and one step's rate isn't a film's etch rate.", "cluster_smiles": "[OH][Ga:1]([OH])(<-[OH2])[AsH2:2]", "etchant_smiles": "[OH2:3]", "numbered_atoms": "1 is the centre, 2 leaves it, and 3 or an atom like it attacks. Protons on N, O, S and halogens are free to move, so the names are of the starting forms.", "total_charge": 0, "method": {"search": "A learned potential (OrbMol-v2), with a correction for the solvent that we fitted to DFT, searched at random for the complexes, intermediates and saddles, with protons passing directly or by way of the other molecules. It kept only paths on which the named etchant breaks the named bond, though a water may bind the centre too, and which leave the cluster's other bonds whole. So an attack by another of the molecules, on another bond or on a capping group may be faster. Most of that search ran on a quicker network that we taught to copy the potential, which then refined the lowest. A second search tried more of the waters on each metal, and other ways of sharing them and their protons, at the minima and saddles of the likelier paths, and a third did so again at those that then seemed to decide the barrier. DFT converged those that seemed clearly lower, and ωB97M-V chose among them. B3LYP-D4 binds each of a metal's ligands about 10 kJ/mol more weakly than ωB97M-V. That, and its liking for H₃O⁺, were then allowed for in choosing those forms, the paths and the side wells. All structures are closed shells, so no path by way of radicals, or of the solid's own electrons and holes, was searched.", "structures_and_vibrations": "B3LYP-D4 in PySCF, in a C-PCM continuum of water with SMD's radii (but at least 2 Å for metals), then converged the lowest candidates, followed each saddle downhill to both its ends by relaxations in short steps, and gave the vibrations, by differences of its forces. Its basis is def2-SVP on H to F, and def2-TZVP on heavier atoms without the main groups' f functions, with diffuse functions on N, chalcogens and halogens. Every structure, vibration and energy here is from DFT or beyond. ", "energies": "Final energies are single points by PySCF, in the def2-TZVPD basis with density fitting, in SMD's continuum of water at 25 °C, with SMD18's radii for Br and I and at least 2 Å for each metal. Elements past Kr have def2's scalar-relativistic core potentials, and there is no other relativity, no spin–orbit coupling and no counterpoise correction. The second continuum is C-PCM, with 1.2 times the van der Waals radii (1.32 Å for H, and at least 2.4 Å for metals) and no surface tensions. The values in a vacuum are on the same structures. There most ions with two or more negative charges don't bind their last electrons, which only the basis holds in. CCSD(T) is a composite estimate of its basis limit in a vacuum, with ωB97M-V's solvation energy added: Hartree–Fock in quadruple zeta, MP2's correlation extrapolated from triple and quadruple zeta (both by PySCF), and Psi4's DLPNO-CCSD(T) less its local MP2 in triple zeta, with its normal cut-offs, but for a tight one on pairs and looser ones on triples. The bases are jun-cc-pV(n+d)Z for H, B to F and Al to Cl, cc-pwCVnZ for the d block, and aug-cc-pwCVnZ less its highest diffuse shell for the heavier p block, with core potentials from Cu on. The d block's outer cores and the heavier p block's d shells are correlated, and other cores are frozen. On 14 small reactions of ours, the local approximation was 0.014 eV (0.6% of their mean size) from canonical CCSD(T) on average, and at most 0.04 eV (3%), and bound every complex a little too weakly.", "charges_and_bond_orders": "Charges, Wiberg's bond orders (both in intrinsic atomic orbitals) and frontier levels are ωB97M-V's in SMD. Atoms are numbered by their lines in that point's own structure, and angles are in degrees.", "free_energies": "A free energy adds to each method's energy the zero-point and thermal terms of a rigid rotor and harmonic oscillator, with Grimme's free-rotor entropy for soft modes, at 1 mol/L. Each state is the lowest arrangement that was found for it, with no symmetry number or entropy of conformers, so values are for one bond. Changes of conformer and of hydrogen bonds, the moves of protons away from an intermediate's centre or within the reactants' and products' complexes, and a metal's uptake of water are all taken to be fast.", "barriers_and_rates": "The barrier is the largest rise in free energy along the path, from the separate reactants, their complex, or any intermediate that is reached before that rise's top. B3LYP-D4, with estimated thermal terms, judges which minima off the path are so reached. But where such a minimum seemed deep enough to raise the barrier, and its way in lay within about 30 kJ/mol of that top, ωB97M-V at 25 °C settles it for all methods. Every method's barrier is along the path that is lowest by ωB97M-V, which needn't be its own lowest. Rates are Eyring's, with no tunnelling or recrossing. The continuum is that of pure water at 25 °C at every temperature, which is a rough stand-in for a hot or concentrated bath, and its own entropy is counted in the energy. Bringing molecules together costs a gas's entropy here, so a barrier from the separate reactants probably grows too fast with temperature, by roughly 15 kJ/mol in 100 K, and these rates give no reliable activation energy."}, "known_errors": "These calculations missed their check against measurements, in every method. On 31 measured rates of molecules in water, ωB97M-V's barriers are 13 kJ/mol (17%) off on average, which is over a hundredfold in rate. It orders 49 of 53 clearly different pairs of molecules' rates rightly, but its differences are about as far off as the measured ones are large. Against 19 etch rates of Si, Ge and their compounds, each taken as one site's barrier, it's 27 kJ/mol (30%) off, and orders only 16 of 21 clear pairs rightly, so it doesn't predict selectivities. Its 22 activation energies are 30 kJ/mol (51%) too low on average. No molecule tested an oxidation, fluoride's attack on Si, or any bond of Si or Ge but Si–O, and nothing tested HfO₂, ZrO₂, a low-k film or any III–V compound but AlN. For metals, ωB97M-V's barriers are 15 kJ/mol (29%) too low on average for eight exchanges on dissolved Al and Ga. Against nine etch rates of metals' oxides they are 44 (54%) too low, and order only 8 of 14 clear pairs rightly. In our own tests, three new searches in place of the one, with an earlier and less thorough way of following them up, moved 102 barriers by 4 kJ/mol (6%) on average, 13 of them by over 10, and by at most 26. Converging and vibrating the structures again in a triple-zeta basis on every atom moved 21 smaller cases' barriers by 1.2 kJ/mol (1.4%) on average, and by at most 4. The forces leave out the grid's response. Adding it, on a finer grid, moved 34 structures' free energies by 0.3 kJ/mol on average (0.4% of a typical barrier), and by at most 3.", "separate_reactants": {"about": "The zero of every level is the cluster alone at 1 mol/L, and the etchant together with its waters at 27.7 mol/L, which is pure water's 55.3 shared among such clusters, each in the continuum. Its metal has taken up no more water there, so the other levels include any that it then binds.", "cluster": {"centre": "Ga2", "centre's_charge": 1.08, "centre's_neighbours": [{"atoms": "Ga2–As5", "group": "AsH₂, which leaves", "length_ang": 2.428, "bond_order": 0.95, "charge": -0.14}, {"atoms": "Ga2–O1", "group": "OH", "length_ang": 1.856, "bond_order": 0.68, "charge": -0.94, "hydrogen_bonds_accepted": 0, "angle_from_the_leaving_atom": 122}, {"atoms": "Ga2–O3", "group": "OH₂", "length_ang": 2.097, "bond_order": 0.33, "charge": -0.68, "hydrogen_bonds_accepted": 0, "angle_from_the_leaving_atom": 106}, {"atoms": "Ga2–O4", "group": "OH", "length_ang": 1.854, "bond_order": 0.68, "charge": -0.94, "hydrogen_bonds_accepted": 0, "angle_from_the_leaving_atom": 123}], "highest_filled_eV": -8.891, "lowest_empty_eV": 0.555}, "etchant_with_its_waters": {"molecules": "2 H₂O", "highest_filled_eV": -11.431}}, "mechanism": "hydrolysis, in which the metal's uptake of water isn't counted as a step of its own", "lowest_path_found": [{"point": "the reactants' complex", "molecules": "AsGaH₆O₃ + 2 H₂O", "free_energy_at_25_C_kJ_per_mol": {"ωB97M-V": 6.1, "PBE0-D3(BJ)": -1.6, "r²SCAN-D4": -3.9, "LC-ωPBE-D3(BJ)": 5.6, "ωB97M-V in C-PCM": -4.0}, "energy_without_thermal_terms_by_ωB97M-V_kJ_per_mol": -45.3, "centre": "Ga2", "centre's_charge": 1.07, "centre's_neighbours": [{"atoms": "Ga2–As5", "group": "AsH₂, which leaves", "length_ang": 2.43, "bond_order": 0.96, "charge": -0.14}, {"atoms": "Ga2–O1", "group": "OH", "length_ang": 1.856, "bond_order": 0.68, "charge": -0.95, "hydrogen_bonds_accepted": 0, "angle_from_the_leaving_atom": 123}, {"atoms": "Ga2–O3", "group": "OH", "length_ang": 1.874, "bond_order": 0.62, "charge": -0.89, "hydrogen_bonds_accepted": 1, "angle_from_the_leaving_atom": 122}, {"atoms": "Ga2–O7", "group": "OH₂", "length_ang": 2.03, "bond_order": 0.39, "charge": -0.71, "hydrogen_bonds_accepted": 0, "angle_from_the_leaving_atom": 105}], "imaginary_modes_counted_as_real_per_cm": ["37i"]}, {"point": "saddle 1", "what": "Between the two ends of its descents, H10 moves from O4 to O6, H15 moves from O6 to O7 and H16 moves from O7 to As5.", "unstable_mode_per_cm": "1114i", "that_mode_mostly_changes": ["O7–H16", "As5–H16"], "free_energy_at_25_C_kJ_per_mol": {"ωB97M-V": 83.4, "PBE0-D3(BJ)": 65.1, "r²SCAN-D4": 60.1, "LC-ωPBE-D3(BJ)": 68.0, "ωB97M-V in C-PCM": 87.1}, "energy_without_thermal_terms_by_ωB97M-V_kJ_per_mol": 45.7, "centre": "Ga2", "centre's_charge": 1.14, "centre's_neighbours": [{"atoms": "Ga2–As5", "group": "AsH₃, which leaves", "length_ang": 2.453, "bond_order": 0.77, "charge": 0.07}, {"atoms": "Ga2–O1", "group": "OH", "length_ang": 1.868, "bond_order": 0.66, "charge": -0.95, "hydrogen_bonds_accepted": 0, "angle_from_the_leaving_atom": 116}, {"atoms": "Ga2–O3", "group": "OH", "length_ang": 1.865, "bond_order": 0.66, "charge": -0.96, "hydrogen_bonds_accepted": 0, "angle_from_the_leaving_atom": 114}, {"atoms": "Ga2–O4", "group": "OH", "length_ang": 1.886, "bond_order": 0.6, "charge": -0.9, "hydrogen_bonds_accepted": 1, "angle_from_the_leaving_atom": 103}], "other_changing_bonds": [{"atoms": "As5–H16", "length_ang": 1.733, "bond_order": 0.58}, {"atoms": "O7–H15", "length_ang": 1.02, "bond_order": 0.67}, {"atoms": "O7–H16", "length_ang": 1.294, "bond_order": 0.34}]}, {"point": "intermediate 1", "what": "an intermediate with the bond whole, and no new group other than water on the metal", "molecules": "AsGaH₆O₃ + 2 H₂O", "free_energy_at_25_C_kJ_per_mol": {"ωB97M-V": 34.1, "PBE0-D3(BJ)": 29.5, "r²SCAN-D4": 26.6, "LC-ωPBE-D3(BJ)": 20.3, "ωB97M-V in C-PCM": 50.7}, "energy_without_thermal_terms_by_ωB97M-V_kJ_per_mol": -11.2, "centre": "Ga2", "centre's_charge": 1.21, "centre's_neighbours": [{"atoms": "Ga2–As5", "group": "AsH₃, which leaves", "length_ang": 2.51, "bond_order": 0.64, "charge": 0.37}, {"atoms": "Ga2–O1", "group": "OH", "length_ang": 1.857, "bond_order": 0.64, "charge": -0.9, "hydrogen_bonds_accepted": 1, "angle_from_the_leaving_atom": 107}, {"atoms": "Ga2–O3", "group": "OH", "length_ang": 1.846, "bond_order": 0.7, "charge": -0.93, "hydrogen_bonds_accepted": 0, "angle_from_the_leaving_atom": 110}, {"atoms": "Ga2–O4", "group": "OH", "length_ang": 1.855, "bond_order": 0.65, "charge": -0.89, "hydrogen_bonds_accepted": 1, "angle_from_the_leaving_atom": 108}]}, {"point": "saddle 2", "what": "Between the two ends of its descents, Ga2–O6 forms and Ga2–As5 breaks.", "unstable_mode_per_cm": "81i", "that_mode_mostly_changes": ["Ga2–O6"], "free_energy_at_25_C_kJ_per_mol": {"ωB97M-V": 45.9, "PBE0-D3(BJ)": 47.5, "r²SCAN-D4": 40.1, "LC-ωPBE-D3(BJ)": 37.8, "ωB97M-V in C-PCM": 56.6}, "energy_without_thermal_terms_by_ωB97M-V_kJ_per_mol": 3.3, "centre": "Ga2", "centre's_charge": 1.18, "centre's_neighbours": [{"atoms": "Ga2–As5", "group": "AsH₃, which leaves", "length_ang": 2.565, "bond_order": 0.6, "charge": 0.36}, {"atoms": "Ga2–O1", "group": "OH", "length_ang": 1.847, "bond_order": 0.69, "charge": -0.94, "hydrogen_bonds_accepted": 0, "angle_from_the_leaving_atom": 97}, {"atoms": "Ga2–O3", "group": "OH", "length_ang": 1.852, "bond_order": 0.67, "charge": -0.94, "hydrogen_bonds_accepted": 0, "angle_from_the_leaving_atom": 102}, {"atoms": "Ga2–O4", "group": "OH", "length_ang": 1.863, "bond_order": 0.62, "charge": -0.9, "hydrogen_bonds_accepted": 1, "angle_from_the_leaving_atom": 102}, {"atoms": "Ga2–O6", "group": "OH₂", "length_ang": 2.751, "bond_order": 0.12, "charge": -0.77, "hydrogen_bonds_accepted": 0, "angle_from_the_leaving_atom": 176}]}, {"point": "the products' complex", "molecules": "GaH₅O₄ + AsH₃ + H₂O", "free_energy_at_25_C_kJ_per_mol": {"ωB97M-V": 17.9, "PBE0-D3(BJ)": 20.3, "r²SCAN-D4": 12.4, "LC-ωPBE-D3(BJ)": 15.7, "ωB97M-V in C-PCM": 19.9}, "energy_without_thermal_terms_by_ωB97M-V_kJ_per_mol": -20.8, "centre": "Ga2", "centre's_charge": 1.4, "centre's_neighbours": [{"atoms": "Ga2–As5", "group": "AsH₃, which leaves", "length_ang": 4.34, "bond_order": 0, "charge": 0.13}, {"atoms": "Ga2–O1", "group": "OH", "length_ang": 1.854, "bond_order": 0.65, "charge": -0.91, "hydrogen_bonds_accepted": 1}, {"atoms": "Ga2–O3", "group": "OH", "length_ang": 1.835, "bond_order": 0.7, "charge": -0.94, "hydrogen_bonds_accepted": 0}, {"atoms": "Ga2–O4", "group": "OH₂", "length_ang": 1.991, "bond_order": 0.4, "charge": -0.7, "hydrogen_bonds_accepted": 0}, {"atoms": "Ga2–O6", "group": "OH", "length_ang": 1.833, "bond_order": 0.71, "charge": -0.94, "hydrogen_bonds_accepted": 0}]}], "barrier": {"at_25_C_kJ_per_mol": {"ωB97M-V": 83.4, "PBE0-D3(BJ)": 66.7, "r²SCAN-D4": 64.0, "LC-ωPBE-D3(BJ)": 68.0, "ωB97M-V in C-PCM": 91.2}, "range_over_the_methods_kJ_per_mol": 27.2, "that_range_as_percent_of_ωB97M-V's_barrier": 33, "by_ωB97M-V_it_runs": "from the separate reactants to saddle 1", "its_parts_by_ωB97M-V_kJ_per_mol": {"energy_in_a_vacuum": 20.0, "the_continuum": 25.7, "zero_point_energy": -4.4, "thermal_enthalpy": -5.0, "minus_T_times_entropy": 47.0}, "the_same_rise_by_the_structures'_B3LYP-D4_kJ_per_mol": 69.0}, "rates": [{"celsius": 25, "barrier_by_ωB97M-V_kJ_per_mol": 83.4, "log10_of_the_rate_per_second_in_pure_water": {"ωB97M-V": -1.8, "PBE0-D3(BJ)": 1.1, "r²SCAN-D4": 1.6, "LC-ωPBE-D3(BJ)": 0.9, "ωB97M-V in C-PCM": -3.2}}, {"celsius": 80, "barrier_by_ωB97M-V_kJ_per_mol": 92.0, "log10_of_the_rate_per_second_in_pure_water": {"ωB97M-V": -0.7, "PBE0-D3(BJ)": 2.0, "r²SCAN-D4": 2.7, "LC-ωPBE-D3(BJ)": 1.5, "ωB97M-V in C-PCM": -1.3}}, {"celsius": 160, "barrier_by_ωB97M-V_kJ_per_mol": 104.5, "log10_of_the_rate_per_second_in_pure_water": {"ωB97M-V": 0.4, "PBE0-D3(BJ)": 2.6, "r²SCAN-D4": 3.2, "LC-ωPBE-D3(BJ)": 2.2, "ωB97M-V in C-PCM": -0.1}}], "net_reaction": {"about": "That bond's reaction with the neutral reagent, between separate molecules in the continuum with no explicit water, each at 1 mol/L but for water, which is pure. Against eight measured equilibria, ωB97M-V's net reactions are 28 kJ/mol (109%) too favourable for the four in which HF replaces a borate's OH, and 6 (47%) off on average for the rest.", "smiles": "O + [OH][Ga]([OH])(<-[OH2])[AsH2] >> [AsH3] + [OH][Ga]([OH])([OH])<-[OH2]", "free_energy_at_25_C_kJ_per_mol": {"ωB97M-V": -3.9, "PBE0-D3(BJ)": 5.7, "r²SCAN-D4": -3.4, "LC-ωPBE-D3(BJ)": -3.9, "CCSD(T)": -2.5, "ωB97M-V in C-PCM": -4.3}, "energy_without_thermal_terms_by_ωB97M-V_kJ_per_mol": 14.1}, "starts_in_the_search": 10769, "series": ["Ga(OH)₂(H₂O) bound to an element of group V, in which what changes is the group that leaves", "M(OH)₂(H₂O)–AsH₂, in which what changes is the element M", "Ga(OH)₂(H₂O)–AsH₂ with each etchant"], "structures_ang": {"the separate cluster": ["O 1.204 1.830 0.206", "Ga 0.105 0.478 -0.433", "O -0.895 -0.061 1.330", "O -1.271 1.436 -1.225", "As 0.986 -1.588 -1.354", "H 2.050 1.479 0.519", "H -0.441 -0.756 1.840", "H -1.039 0.674 1.952", "H -1.886 0.853 -1.692", "H 1.527 -2.030 0.004", "H -0.340 -2.316 -1.146"], "the reactants' complex": ["O 0.420 0.743 -1.973", "Ga 0.264 -0.784 -0.929", "O -1.460 -0.554 -0.231", "O 0.737 2.010 1.695", "As 1.092 -2.956 -1.635", "O -1.879 1.660 1.183", "O 1.462 -0.237 0.617", "H 1.230 0.730 -2.503", "H -1.783 -1.354 0.210", "H 1.089 2.759 1.189", "H -0.243 1.999 1.509", "H 0.593 -3.624 -0.355", "H -0.197 -3.273 -2.389", "H -1.773 0.828 0.636", "H -2.296 2.304 0.592", "H 1.537 -0.897 1.326", "H 1.208 0.646 1.057"], "saddle 1": ["O 0.764 -2.302 -2.290", "Ga 0.638 -1.299 -0.719", "O 1.801 -2.075 0.515", "O -1.078 -1.437 0.049", "As 0.927 1.124 -0.971", "O -1.758 0.319 1.905", "O -0.673 2.556 1.142", "H 0.342 -1.845 -3.032", "H 2.707 -2.106 0.174", "H -1.491 -0.380 1.231", "H -1.326 -2.355 0.240", "H 2.406 1.407 -0.999", "H 0.579 1.476 -2.393", "H -1.390 0.018 2.749", "H -1.142 1.715 1.480", "H 0.052 2.072 0.186", "H -1.359 3.112 0.733"], "intermediate 1": ["O -1.291 1.516 -0.474", "Ga -1.247 -0.134 0.377", "O -2.873 -0.901 0.793", "O -0.246 0.163 1.911", "As 0.055 -1.681 -1.110", "O 2.305 0.665 1.154", "O 1.364 1.855 -1.230", "H -1.878 1.503 -1.245", "H -3.336 -1.209 -0.001", "H 1.391 0.476 1.497", "H -0.290 -0.590 2.520", "H -0.128 -1.472 -2.583", "H -0.228 -3.145 -0.955", "H 2.673 1.320 1.766", "H 1.783 1.466 -0.431", "H 0.401 1.788 -1.032", "H 1.545 -1.621 -0.956"], "saddle 2": ["O -1.607 -0.884 0.047", "Ga 0.196 -0.532 -0.137", "O 1.468 -1.520 0.776", "O 0.555 1.283 -0.362", "As 0.461 -1.423 -2.528", "O -0.186 0.267 2.467", "O -0.739 2.786 1.434", "H -1.905 -0.619 0.930", "H 1.943 -2.101 0.164", "H -0.872 -0.162 3.000", "H -1.642 2.926 1.112", "H -0.353 -0.754 -3.600", "H 1.837 -1.345 -3.127", "H -0.268 2.314 0.692", "H -0.524 1.173 2.290", "H 0.126 -2.867 -2.775", "H 1.508 1.458 -0.384"], "the products' complex": ["O 2.286 -0.501 0.216", "Ga 0.943 0.397 1.127", "O 0.502 2.092 0.579", "O -0.586 -0.752 0.571", "As -2.315 1.099 -1.653", "O 1.141 0.240 2.943", "O 0.835 -2.619 -0.626", "H 3.103 -0.564 0.733", "H 0.191 2.097 -0.340", "H 0.975 -3.427 -0.108", "H -1.193 -0.295 -0.061", "H -1.423 2.121 -2.341", "H -3.026 0.685 -2.932", "H 1.573 -2.007 -0.368", "H 0.592 0.881 3.419", "H -0.226 -1.565 0.096", "H -3.371 2.118 -1.255"]}, "run_times": ["search by a learned potential (OrbMol-v2) plus a model of solvation, 5 runs (6 to 17 atoms): 49 to 876 s each on 16 vCPUs (AMD EPYC).", "convergence of saddles, with the descents to their ends, by B3LYP-D4 in C-PCM water, in PySCF, 3 runs (17 atoms): 407 to 745 s each on 8 vCPUs (AMD EPYC, Intel Xeon).", "relaxation of the lowest candidates by B3LYP-D4 in C-PCM water, in PySCF, 3 runs (17 atoms): 215 to 322 s each on 8 vCPUs (AMD EPYC, Intel Xeon).", "vibrations by B3LYP-D4 in C-PCM water, in PySCF, 5 runs (17 atoms): 218 to 274 s each on 16 vCPUs (AMD EPYC, Intel Xeon).", "def2-TZVPD single points in PySCF, in four functionals in SMD water, and in ωB97M-V also in C-PCM and a vacuum, 11 runs (3 to 17 atoms): 18 to 375 s each on 4 vCPUs (AMD EPYC).", "relaxation of the lowest candidates by B3LYP-D4 in C-PCM water, in PySCF, 5 runs (3 to 11 atoms): 16 to 180 s each on 4 vCPUs (AMD EPYC).", "vibrations by B3LYP-D4 in C-PCM water, in PySCF, 5 runs (3 to 11 atoms): 7 to 272 s each on 4 vCPUs (AMD EPYC).", "search by a learned potential (OrbMol-v2) plus a model of solvation, 4 runs (3 to 10 atoms): 10 to 220 s each on 4 vCPUs (AMD EPYC)."]}